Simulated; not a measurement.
{"formula": "NpPu4O10", "space_group": "I4/m", "property": "electric field gradients and quadrupole couplings", "method": {"name": "r²SCAN+U (U = 1 eV on Np and 1 eV on Pu)", "program": "dft", "known_error": "In our tests on 74 crystals, none a known magnet or with a U, 83 quadrupole couplings lay typically 10% from the measured ones, but small ones can be far off, and in four salts with nearly degenerate d orbitals Fe's Mössbauer splittings were mostly 1.6 to 3 times too large."}, "notes": ["The gradients are for atoms at rest. Vzz is the tensor's principal value of largest size. A coupling is the size of eQVzz/h, for the isotope's tabulated quadrupole moment Q (Stone, IAEA, INDC(NDS)-0833, 2021). A site's number counts its element's sites in the structure's order.", "Spin–orbit coupling is left out, which can move the gradients at and beside Np and Pu. In our tests it moved some heavy elements' by next to nothing, and Bi's in Bi₂Se₃ by over half.", "The remaining notes are on the crystal's structure and ground state.", "The ground state's moments on neptunium and plutonium are the spins alone, without the orbital moments that spin–orbit coupling brings. The real moments on neptunium and plutonium, and their order, may be quite different, or they may vanish.", "r²SCAN+U can choose the wrong magnetic order, or give one to a crystal that really has none."], "caution": "The crystal's structure or ground state is in some doubt; see the notes after the results.", "structure": {"cell": {"a": 8.563, "c": 5.413}, "sites": [["Np", "2a", 0, 0, 0], ["Pu", "8h", 0.1992, 0.4001, 0], ["O", "4d", 0, 0.5, 0.25], ["O", "16i", 0.0993, 0.201, 0.2496]], "relaxed_in": "r²SCAN+U (U = 1 eV on Np and 1 eV on Pu)", "starting_structure": "a guess, made by putting other elements into another crystal's structure, and relaxing or resizing it with learned potentials"}, "values": {"sites": {"Np": {"Vzz_1e21_V_per_m2": null}, "Pu": {"Vzz_1e21_V_per_m2": null}, "O1": {"Vzz_1e21_V_per_m2": -0.75, "asymmetry": 0.0, "Vzz_axis": "along c", "isotope": "17O", "quadrupole_coupling_size_MHz": 0.464, "highest_NQR_line_MHz": 0.139}, "O2": {"Vzz_1e21_V_per_m2": 1.26, "asymmetry": 0.71, "isotope": "17O", "quadrupole_coupling_size_MHz": 0.778, "highest_NQR_line_MHz": 0.216}}}, "ground_state": {"method": "r²SCAN+U", "program": "dft", "energy_above_hull_meV_per_atom": 0, "magnetic_order": "ferromagnetic"}, "notes_on_the_results": {"notes": ["In 10²¹ V/m², Vzz comes out as +1.25 (asymmetry 0.00) at Np and +4.3 (asymmetry 0.07) at Pu. That isn't given as a value, since the f shell may be partly filled, and this calculation can't be relied on for which of its orbitals are filled.", "By Löwdin's projections, O1's p orbital along the axis of Vzz holds 1.62 electrons, and the two across it 1.60 each on average; O2's p orbital along the axis of Vzz holds 1.59 electrons, and the two across it 1.62 each on average. These counts move charge from anions to cations, so they compare only between sites with like neighbours, and to about 0.03 electron. In our tests an imbalance of under 0.2 electron followed the gradient poorly.", "The gradients are those of the magnetic state, whose order, uneven filling of the orbitals or slight distortion can give a site a gradient or an asymmetry that the structure's symmetry forbids. Where it makes a site's atoms differ, the largest is given. Vzz runs from −0.75 to −0.01 at O1 and from −0.65 to +1.26 at O2. An NQR line leaves out the hyperfine field of that order, which would split it.", "The remaining notes are on the crystal's structure and ground state.", "An order of the f orbitals shifts atoms by up to 0.02 Å, which is averaged out in the structure that is given.", "The electrons with a U may settle in several states, and this is the lowest that a search found in this cell."]}, "run_times": {"this_property": ["r²SCAN+U single point with electric field gradients (15 atoms, 180 k-points, spin-polarised): 32 s on 16 vCPUs (AMD EPYC).", "r²SCAN+U single point (15 atoms, 180 k-points, spin-polarised): 34 s on 16 vCPUs (AMD EPYC).", "Together these used 18 vCPU-minutes."]}}